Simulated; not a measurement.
{"formula": "AgTaBr6", "space_group": "C2/m", "property": "spin–orbit splittings at the band edges", "method": {"name": "r²SCAN with spin–orbit coupling", "program": "dft", "known_error": "In our tests on 11 semiconductors with no atom heavier than tellurium, r²SCAN's split-off energies were typically 5% under the measured ones (in Carrier and Wei, arXiv:cond-mat/0403409), while its gaps are usually too narrow, and its spin splittings have had only one test against measurement (Sakano et al., arXiv:1205.3005)."}, "notes": ["The bands, and so the gap, were made self-consistent with spin–orbit coupling, with no atom moved.", "The crystal has an inversion, which with time reversal keeps every level twofold, so no band's spins are split.", "Coordinates of k are in the reciprocal axes of the conventional cell.", "The remaining notes are on the crystal's structure and ground state.", "r²SCAN+rVV10 puts Cu's and Ag's filled d levels too high, so such a compound's gap is typically 1 to 2 eV too narrow, and can close."], "structure": {"cell": {"a": 6.755, "b": 11.244, "c": 6.56, "beta": 108.81}, "sites": [["Ag", "2a", 0, 0, 0], ["Ta", "2d", 0, 0.5, 0.5], ["Br", "4i", 0.2575, 0, 0.7181], ["Br", "8j", 0.2153, 0.3375, 0.7381]], "relaxed_in": "r²SCAN+rVV10", "starting_structure": "a calculated one from the Alexandria database"}, "values": {"r²SCAN_gap_without_the_coupling_eV": 1.04, "r²SCAN_gap_with_the_coupling_eV": 0.99, "valence_top_at": "zone-boundary point k = (0, 1, 0)", "conduction_bottom_at": "zone-boundary point k = (0, 1, 0)", "valence_spin_splitting_meV": 0, "valence_spin_splitting_coefficient_α_eV_Å": 0, "conduction_spin_splitting_meV": 0, "conduction_spin_splitting_coefficient_α_eV_Å": 0}, "ground_state": {"method": "r²SCAN+rVV10", "program": "dft", "energy_above_hull_meV_per_atom": 45, "magnetic_order": "none"}, "notes_on_the_results": {"notes": ["Without the coupling, neither edge is a threefold level that lies clear of the other bands, so no split-off energy is given."]}, "run_times": {"this_property": ["r²SCAN single point, 2 runs (8 atoms): 11 s (36 k-points) and 26 s (180 k-points) on 4 vCPUs (Intel Xeon).", "r²SCAN single point with band energies, 4 runs (8 atoms, 36 k-points): from 12 s (bands at 15 k-points) to 25 s (bands at 75 k-points) on 4 vCPUs (Intel Xeon), summing to 65 s.", "r²SCAN+SOC single point with band energies (8 atoms, 36 k-points, with a search for the band edges over many further k-points): 9 s on 16 vCPUs (Intel Xeon).", "Together these used 9.2 vCPU-minutes."]}}